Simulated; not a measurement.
{"material": "TiSi₂ on β-Ga₂O₃(010)", "family": "contacts to zinc oxide and gallium oxide", "design": {"semiconductor": "beta-Ga2O3", "face": "(010)", "contact": "TiSi2"}, "name": "TiSi₂ on β-Ga₂O₃(010)", "semiconductor": "beta-Ga2O3", "semiconductor_face": "(010)", "contact": "TiSi2", "contact_structure": "C54", "contact_space_group": "Fddd", "spin": "none, so any magnetic order is left out", "terminating_element": null, "segregated_element": null, "method": "Periodic cells of alternating semiconductor and contact, each with two interfaces and its own orientation of the contact, which takes the strain. The learned potential PET-MAD chose each cell's endings and arrangement. The DFT code then relaxed all but the semiconductor's middle in r²SCAN (PAW, 480 eV). A barrier joins r²SCAN's Fermi level to the bulk's HSE06 band edges through the electrostatic potential in that middle. It and the interface energy are means of the cell's two interfaces. The interface energy is against the bulk semiconductor and the strained contact, whose strain energy is the learned potential's, at the chemical potentials given, which are in the middle of any range that is left free, and against the pure element for any added atoms. That with no reservoir has each cell at the potentials that favour it least, of those that the two crystals allow. A relaxation has settled once its forces are under 0.12 eV/Å and the next step promises under 0.03 eV, or once they are under 0.35 eV/Å and two steps have gained under 0.03 eV.", "check_against_measurements": {"summary": "This method failed its comparison with measurements on such contacts. Against published electron barriers of 28 contacts on ZnO and β-Ga₂O₃, it was 0.57 eV off (root mean square), and 0.28 eV too low on average. The difference between two contacts was 0.75 eV off, which is worse than the 0.25 eV of predicting none, as it makes barriers vary with the metal far more than measured ones do. Compounds and interface energies are unchecked. That comparison came before the search was made to favour stoichiometric faces, and a rerun of most of its cases was still worse than predicting none. The calculated gaps of ZnO and β-Ga₂O₃ are only 2.50 and 4.19 eV, against a measured 3.35 (as quoted in Allen's thesis, University of Canterbury, 2008) and 4.88 (as quoted by Mock et al., Physical Review B 96, 245205, 2017), so hole barriers are probably too low. So these values are this method's, and aren't known to be a real contact's.", "properties": {}}, "notes": ["with one cell, the barrier is that of the arrangement found, and another search could give a different one", "every interface is clean and at 0 K; the search lets the outer 3 to 4 Å of each crystal mix, which for a reactive metal can take up most or all of the contact, as that may be only 11 Å thick", "the search is short and can miss the lowest arrangement, and the barriers have no image lowering or band bending", "the k-mesh is shifted to leave out the zone's centre, so states at a band's very edge aren't sampled; a negative barrier means that the Fermi level lies in the band, and its size is rough", "in choosing the cells, any more or less O than a stoichiometric face has was priced at whichever end of the semiconductor's range of chemical potentials favours it least"], "caution": "Some of these results are doubtful; see the notes after them.", "electron_barrier_eV": 0.24, "hole_barrier_eV": 3.94, "hse06_band_gap_eV": 4.19, "interface_energy_J_per_m2": 0.78, "interface_energy_with_no_reservoir_J_per_m2": 1.45, "values_are": "means over the cells", "cells_without_a_result": 0, "barrier_standard_error_eV": 0.27, "barrier_standard_error_is": "from the 0.27 eV by which such a contact's cells usually scatter", "chemical_potentials_against_the_elements_eV": {"Ga": -2.61, "O": -1.74, "Ti": -0.79, "Si": -0.4}, "cells": [{"contact_face": "(111)", "contact_strains_percent": [4.5, -2.2], "area_angstrom2": 69.1, "formula": "Ga64O97Si42Ti26", "electron_barrier_eV": 0.24, "hole_barrier_eV": 3.94, "interface_energy_J_per_m2": 0.78, "k_mesh": [6, 2, 1], "largest_force_eV_per_angstrom": 0.099, "relaxation_settled": true, "thickest_mixed_layer_angstrom": 1.5, "contact_atoms": 68, "contact_atoms_over_3.6_angstrom_from_the_semiconductors": 40, "structure_from_the_learned_potential": {"lattice_angstrom": [[5.808, 0.0, 0.0], [2.884, 11.902, 0.0], [-0.103, -5.858, 38.672]], "species": ["Si", "Si", "Si", "Si", "Si", "Si", "Si", "Si", "Si", "Ti", "Ti", "Ti", "Ti", "Ti", "Ti", "Si", "Si", "Si", "Ga", "Ga", "O", "O", "Ga", "O", "Ga", "O", "Ti", "O", "O", "O", "O", "Ga", "O", "O", "Ga", "O", "O", "Ga", "Ga", "O", "Ga", "O", "O", "O", "O", "O", "Ga", "Ga", "Ga", "Ga", "Ga", "Ga", "Ga", "O", "O", "O", "O", "O", "O", "Ga", "Ga", "Ga", "Ga", "O", "O", "O", "O", "O", "O", "Ga", "Ga", "Ga", "Ga", "O", "O", "O", "O", "O", "O", "Ga", "Ga", "Ga", "Ga", "O", "O", "O", "O", "O", "O", "Ga", "Ga", "Ga", "Ga", "O", "O", "O", "O", "O", "O", "Ga", "Ga", "Ga", "Ga", "O", "O", "O", "O", "O", "O", "Ga", "Ga", "Ga", "Ga", "O", "O", "O", "O", "O", "O", "Ga", "Ga", "Ga", "Ga", "O", "O", "O", "O", "O", "O", "Ga", "Ga", "Ga", "Ga", "O", "O", "O", "O", "O", "O", "Ga", "Ga", "Ga", "Ga", "O", "O", "O", "O", "O", "O", "O", "Ga", "Ga", "O", "O", "Ga", "O", "O", "O", "Ga", "Ga", "Ga", "O", "Ga", "O", "O", "O", "Ga", "O", "O", "O", "O", "Ti", "Ga", "O", "O", "O", "Ga", "O", "Ga", "Ga", "O", "Si", "Si", "Si", "Ti", "Ti", "Ti", "Ti", "Ti", "Ti", "Si", "Si", "Si", "Si", "Si", "Si", "Si", "Si", "Si", "Si", "Si", "Si", "Ti", "Ti", "Ti", "Ti", "Ti", "Ti", "Si", "Si", "Si", "Si", "Si", "Si", "Si", "Si", "Si", "Si", "Si", "Si", "Ti", "Ti", "Ti", "Ti", "Ti", "Ti", "Si", "Si", "Si"], "cartesian_positions_angstrom": [[4.698, 2.21, -15.0], [4.683, 10.131, -14.995], [1.796, 6.171, -14.99], [2.857, 11.804, -14.765], [5.763, 7.856, -14.746], [2.844, 3.869, -14.735], [2.822, 0.6, -13.82], [5.724, 4.629, -13.787], [2.861, 8.594, -13.733], [6.714, 10.157, -13.418], [0.89, 2.233, -13.389], [3.757, 6.2, -13.32], [6.795, 7.048, -12.619], [3.898, 3.086, -12.615], [3.778, 10.895, -12.584], [4.776, 0.648, -12.365], [1.856, 4.636, -12.274], [4.779, 8.552, -12.223], [2.271, 1.137, -11.345], [5.215, 5.575, -11.082], [4.286, 11.475, -10.793], [4.066, 0.496, -10.748], [2.952, 6.88, -10.772], [4.528, 3.726, -10.722], [7.344, 9.79, -10.722], [7.126, 7.819, -10.609], [6.184, 2.852, -10.627], [4.35, 8.255, -10.552], [1.659, 4.184, -10.536], [5.697, 5.949, -9.237], [5.968, 9.825, -9.156], [4.314, 10.66, -9.137], [2.635, 9.984, -9.13], [2.93, 5.988, -9.122], [5.739, 7.848, -9.093], [2.709, 2.124, -9.07], [5.888, 1.897, -9.066], [4.237, 1.094, -9.003], [2.91, 4.085, -8.988], [4.38, 11.81, -7.671], [5.759, 4.941, -7.677], [4.499, 7.971, -7.607], [4.192, 3.972, -7.598], [4.276, 0.037, -7.556], [1.514, 3.912, -7.622], [7.111, 7.994, -7.615], [2.91, 7.063, -7.612], [7.305, 10.004, -7.574], [1.396, 1.847, -7.571], [4.337, 10.828, -6.083], [4.356, 1.097, -6.036], [2.973, 4.087, -6.034], [5.706, 7.834, -6.051], [2.731, 9.939, -6.094], [5.976, 1.944, -6.101], [5.924, 9.837, -6.098], [2.767, 2.077, -6.102], [2.85, 6.008, -6.104], [5.829, 5.902, -6.113], [5.802, 4.873, -4.557], [2.89, 7.029, -4.557], [7.328, 10.013, -4.557], [1.364, 1.888, -4.557], [4.192, 3.996, -4.557], [4.5, 7.906, -4.557], [1.58, 3.888, -4.557], [7.111, 8.013, -4.557], [4.309, 0.045, -4.557], [4.382, 11.857, -4.557], [4.339, 10.824, -3.038], [4.352, 1.078, -3.038], [2.982, 4.062, -3.038], [5.709, 7.839, -3.038], [2.729, 9.947, -3.038], [5.962, 1.955, -3.038], [5.926, 9.839, -3.038], [2.766, 2.062, -3.038], [2.847, 5.996, -3.038], [5.844, 5.906, -3.038], [5.802, 4.873, -1.519], [2.89, 7.029, -1.519], [7.328, 10.013, -1.519], [1.364, 1.888, -1.519], [4.192, 3.996, -1.519], [4.5, 7.906, -1.519], [1.58, 3.888, -1.519], [7.111, 8.013, -1.519], [4.309, 0.045, -1.519], [4.382, 11.857, -1.519], [4.339, 10.824, 0.0], [4.352, 1.078, 0.0], [2.982, 4.062, 0.0], [5.709, 7.839, 0.0], [2.729, 9.947, 0.0], [5.962, 1.955, 0.0], [5.926, 9.839, 0.0], [2.766, 2.062, 0.0], [2.847, 5.996, 0.0], [5.844, 5.906, 0.0], [5.802, 4.873, 1.519], [2.89, 7.029, 1.519], [7.328, 10.013, 1.519], [1.364, 1.888, 1.519], [4.192, 3.996, 1.519], [4.5, 7.906, 1.519], [1.58, 3.888, 1.519], [7.111, 8.013, 1.519], [4.309, 0.045, 1.519], [4.382, 11.857, 1.519], [4.339, 10.824, 3.038], [4.352, 1.078, 3.038], [2.982, 4.062, 3.038], [5.709, 7.839, 3.038], [2.729, 9.947, 3.038], [5.962, 1.955, 3.038], [5.926, 9.839, 3.038], [2.766, 2.062, 3.038], [2.847, 5.996, 3.038], [5.844, 5.906, 3.038], [5.802, 4.873, 4.557], [2.89, 7.029, 4.557], [7.328, 10.013, 4.557], [1.364, 1.888, 4.557], [4.192, 3.996, 4.557], [4.5, 7.906, 4.557], [1.58, 3.888, 4.557], [7.111, 8.013, 4.557], [4.309, 0.045, 4.557], [4.382, 11.857, 4.557], [4.345, 10.824, 6.069], [4.35, 1.057, 6.092], [2.985, 4.067, 6.046], [5.706, 7.842, 6.05], [2.739, 9.942, 6.086], [5.951, 1.963, 6.094], [5.931, 9.842, 6.108], [2.769, 2.057, 6.112], [2.845, 5.999, 6.101], [5.858, 5.911, 6.073], [1.37, 1.866, 7.564], [5.803, 4.852, 7.55], [7.343, 10.013, 7.58], [2.897, 7.031, 7.619], [4.503, 7.916, 7.597], [7.12, 8.02, 7.626], [1.578, 3.866, 7.625], [4.182, 4.01, 7.602], [4.392, 11.845, 7.622], [4.332, 0.042, 7.654], [5.889, 5.925, 9.055], [5.729, 7.852, 9.078], [2.965, 4.095, 9.078], [2.744, 9.889, 9.119], [5.973, 1.965, 9.138], [4.33, 10.799, 9.134], [5.93, 9.851, 9.164], [2.847, 6.021, 9.187], [2.847, 2.056, 9.162], [4.399, 1.008, 9.218], [5.931, 4.903, 10.522], [1.446, 1.908, 10.534], [4.305, 4.044, 10.574], [7.332, 9.966, 10.611], [4.568, 7.832, 10.613], [1.64, 3.857, 10.62], [4.377, 11.9, 10.636], [2.895, 7.112, 10.692], [7.076, 8.011, 10.711], [7.36, 11.873, 10.77], [3.05, 9.693, 11.968], [2.742, 1.809, 12.066], [4.034, 3.141, 12.163], [5.584, 7.984, 12.23], [6.065, 5.624, 12.233], [5.989, 9.944, 12.23], [5.656, 2.21, 12.237], [4.443, 11.057, 12.278], [3.029, 6.219, 12.295], [4.937, 0.386, 12.592], [2.01, 4.782, 12.895], [7.546, 8.116, 13.575], [2.673, 9.496, 13.584], [2.528, 1.338, 13.812], [5.373, 5.27, 13.851], [3.439, 6.948, 14.152], [6.276, 2.864, 14.187], [6.284, 10.856, 14.2], [3.488, 11.633, 14.862], [3.461, 3.698, 14.965], [6.299, 7.576, 15.056], [4.388, 9.209, 15.313], [4.441, 1.305, 15.362], [1.485, 5.252, 15.409], [1.509, 2.047, 16.304], [7.284, 9.957, 16.305], [4.366, 5.987, 16.317], [5.449, 11.665, 16.553], [5.459, 3.703, 16.57], [2.556, 7.665, 16.593], [2.592, 4.428, 17.494], [5.466, 8.406, 17.502], [5.48, 0.459, 17.482], [6.416, 6.032, 17.805], [3.514, 10.018, 17.786], [3.531, 2.066, 17.795], [6.453, 2.798, 18.738], [3.537, 6.76, 18.736], [6.429, 10.732, 18.724], [4.493, 4.388, 19.076], [7.384, 8.364, 19.068], [1.59, 0.426, 19.059], [1.588, 5.15, 19.979], [4.476, 9.126, 19.974], [4.502, 1.189, 19.974], [2.647, 2.837, 20.273], [5.541, 6.811, 20.268], [2.623, 10.774, 20.269], [5.559, 3.596, 21.189], [2.638, 7.569, 21.176], [5.542, 11.532, 21.184], [3.597, 5.197, 21.508], [6.482, 9.158, 21.508], [0.7, 1.224, 21.509], [3.616, 1.95, 22.449], [6.509, 5.917, 22.439], [3.6, 9.894, 22.446], [1.666, 3.556, 22.771], [4.542, 7.532, 22.761], [7.46, 11.507, 22.764]]}, "structure_relaxed_in_r2scan": {"lattice_angstrom": [[5.808, 0.0, 0.0], [2.884, 11.902, 0.0], [-0.222, -5.806, 38.716]], "species": ["Si", "Si", "Si", "Si", "Si", "Si", "Si", "Si", "Si", "Ti", "Ti", "Ti", "Ti", "Ti", "Ti", "Si", "Si", "Si", "Ga", "Ga", "O", "O", "Ga", "O", "Ga", "O", "Ti", "O", "O", "O", "O", "Ga", "O", "O", "Ga", "O", "O", "Ga", "Ga", "O", "Ga", "O", "O", "O", "O", "O", "Ga", "Ga", "Ga", "Ga", "Ga", "Ga", "Ga", "O", "O", "O", "O", "O", "O", "Ga", "Ga", "Ga", "Ga", "O", "O", "O", "O", "O", "O", "Ga", "Ga", "Ga", "Ga", "O", "O", "O", "O", "O", "O", "Ga", "Ga", "Ga", "Ga", "O", "O", "O", "O", "O", "O", "Ga", "Ga", "Ga", "Ga", "O", "O", "O", "O", "O", "O", "Ga", "Ga", "Ga", "Ga", "O", "O", "O", "O", "O", "O", "Ga", "Ga", "Ga", "Ga", "O", "O", "O", "O", "O", "O", "Ga", "Ga", "Ga", "Ga", "O", "O", "O", "O", "O", "O", "Ga", "Ga", "Ga", "Ga", "O", "O", "O", "O", "O", "O", "Ga", "Ga", "Ga", "Ga", "O", "O", "O", "O", "O", "O", "O", "Ga", "Ga", "O", "O", "Ga", "O", "O", "O", "Ga", "Ga", "Ga", "O", "Ga", "O", "O", "O", "Ga", "O", "O", "O", "O", "Ti", "Ga", "O", "O", "O", "Ga", "O", "Ga", "Ga", "O", "Si", "Si", "Si", "Ti", "Ti", "Ti", "Ti", "Ti", "Ti", "Si", "Si", "Si", "Si", "Si", "Si", "Si", "Si", "Si", "Si", "Si", "Si", "Ti", "Ti", "Ti", "Ti", "Ti", "Ti", "Si", "Si", "Si", "Si", "Si", "Si", "Si", "Si", "Si", "Si", "Si", "Si", "Ti", "Ti", "Ti", "Ti", "Ti", "Ti", "Si", "Si", "Si"], "cartesian_positions_angstrom": [[4.801, 2.196, -15.026], [4.798, 10.112, -15.037], [1.884, 6.112, -15.007], [2.942, 11.736, -14.789], [5.852, 7.799, -14.748], [2.935, 3.813, -14.729], [2.893, 0.571, -13.839], [5.824, 4.631, -13.811], [2.907, 8.557, -13.684], [6.79, 10.154, -13.421], [0.95, 2.215, -13.396], [3.839, 6.161, -13.323], [6.825, 6.977, -12.617], [4.039, 3.104, -12.569], [3.861, 10.885, -12.584], [4.858, 0.601, -12.453], [1.931, 4.607, -12.251], [4.838, 8.497, -12.243], [2.24, 1.095, -11.478], [5.3, 5.527, -11.087], [4.321, 11.444, -10.778], [4.065, 0.763, -10.86], [2.978, 6.861, -10.806], [4.618, 3.722, -10.67], [7.343, 9.782, -10.751], [7.147, 7.839, -10.591], [6.274, 2.792, -10.566], [4.365, 8.258, -10.562], [1.737, 4.121, -10.504], [5.715, 5.95, -9.218], [5.957, 9.818, -9.099], [4.309, 10.656, -9.135], [2.627, 9.989, -9.126], [2.94, 5.987, -9.124], [5.748, 7.847, -9.121], [2.704, 2.13, -8.993], [5.872, 1.863, -9.003], [4.211, 1.088, -9.04], [2.952, 4.084, -8.985], [4.368, 11.802, -7.652], [5.78, 4.955, -7.674], [4.504, 7.957, -7.599], [4.207, 3.995, -7.567], [4.252, 0.032, -7.571], [1.534, 3.926, -7.579], [7.115, 7.988, -7.583], [2.914, 7.049, -7.625], [7.299, 10.001, -7.591], [1.389, 1.84, -7.565], [4.335, 10.822, -6.09], [4.351, 1.082, -6.062], [2.97, 4.086, -6.055], [5.708, 7.836, -6.075], [2.719, 9.954, -6.079], [5.974, 1.926, -6.077], [5.923, 9.836, -6.067], [2.765, 2.069, -6.063], [2.856, 6.011, -6.09], [5.83, 5.908, -6.089], [5.802, 4.873, -4.557], [2.89, 7.029, -4.557], [7.328, 10.013, -4.557], [1.364, 1.888, -4.557], [4.192, 3.996, -4.557], [4.5, 7.906, -4.557], [1.58, 3.888, -4.557], [7.111, 8.013, -4.557], [4.309, 0.045, -4.557], [4.382, 11.857, -4.557], [4.339, 10.824, -3.038], [4.352, 1.078, -3.038], [2.982, 4.062, -3.038], [5.709, 7.839, -3.038], [2.729, 9.947, -3.038], [5.962, 1.955, -3.038], [5.926, 9.839, -3.038], [2.766, 2.062, -3.038], [2.847, 5.996, -3.038], [5.844, 5.906, -3.038], [5.802, 4.873, -1.519], [2.89, 7.029, -1.519], [7.328, 10.013, -1.519], [1.364, 1.888, -1.519], [4.192, 3.996, -1.519], [4.5, 7.906, -1.519], [1.58, 3.888, -1.519], [7.111, 8.013, -1.519], [4.309, 0.045, -1.519], [4.382, 11.857, -1.519], [4.339, 10.824, 0.0], [4.352, 1.078, 0.0], [2.982, 4.062, 0.0], [5.709, 7.839, 0.0], [2.729, 9.947, 0.0], [5.962, 1.955, 0.0], [5.926, 9.839, 0.0], [2.766, 2.062, 0.0], [2.847, 5.996, 0.0], [5.844, 5.906, 0.0], [5.802, 4.873, 1.519], [2.89, 7.029, 1.519], [7.328, 10.013, 1.519], [1.364, 1.888, 1.519], [4.192, 3.996, 1.519], [4.5, 7.906, 1.519], [1.58, 3.888, 1.519], [7.111, 8.013, 1.519], [4.309, 0.045, 1.519], [4.382, 11.857, 1.519], [4.339, 10.824, 3.038], [4.352, 1.078, 3.038], [2.982, 4.062, 3.038], [5.709, 7.839, 3.038], [2.729, 9.947, 3.038], [5.962, 1.955, 3.038], [5.926, 9.839, 3.038], [2.766, 2.062, 3.038], [2.847, 5.996, 3.038], [5.844, 5.906, 3.038], [5.802, 4.873, 4.557], [2.89, 7.029, 4.557], [7.328, 10.013, 4.557], [1.364, 1.888, 4.557], [4.192, 3.996, 4.557], [4.5, 7.906, 4.557], [1.58, 3.888, 4.557], [7.111, 8.013, 4.557], [4.309, 0.045, 4.557], [4.382, 11.857, 4.557], [4.347, 10.819, 6.078], [4.358, 1.057, 6.102], [2.988, 4.069, 6.066], [5.719, 7.841, 6.075], [2.736, 9.947, 6.069], [5.964, 1.948, 6.075], [5.936, 9.842, 6.073], [2.775, 2.053, 6.075], [2.855, 6.003, 6.087], [5.859, 5.907, 6.07], [1.39, 1.862, 7.561], [5.824, 4.87, 7.579], [7.345, 10.009, 7.594], [2.915, 7.036, 7.617], [4.533, 7.897, 7.601], [7.133, 8.017, 7.584], [1.598, 3.872, 7.584], [4.204, 4.02, 7.576], [4.395, 11.841, 7.606], [4.336, 0.034, 7.633], [5.92, 5.91, 9.096], [5.765, 7.844, 9.121], [3.002, 4.095, 9.075], [2.74, 9.917, 9.105], [5.979, 1.944, 9.092], [4.336, 10.799, 9.14], [5.94, 9.864, 9.12], [2.875, 6.02, 9.155], [2.854, 2.029, 9.1], [4.407, 0.983, 9.221], [5.977, 4.864, 10.576], [1.448, 1.889, 10.488], [4.337, 4.048, 10.509], [7.326, 9.965, 10.64], [4.555, 7.869, 10.591], [1.686, 3.82, 10.537], [4.366, 11.895, 10.625], [2.894, 7.114, 10.671], [7.099, 8.026, 10.613], [7.351, 11.878, 10.767], [3.019, 9.691, 11.976], [2.634, 1.837, 12.053], [3.863, 3.206, 12.106], [5.346, 8.112, 12.324], [6.105, 5.301, 12.377], [5.953, 9.969, 12.208], [5.514, 2.25, 12.239], [4.38, 11.122, 12.317], [3.033, 6.248, 12.263], [4.854, 0.437, 12.627], [2.083, 4.871, 13.064], [7.5, 8.148, 13.586], [2.655, 9.514, 13.614], [2.441, 1.357, 13.817], [5.26, 5.271, 13.962], [3.41, 7.001, 14.172], [6.094, 2.782, 14.139], [6.236, 10.868, 14.194], [3.402, 11.668, 14.869], [3.398, 3.689, 14.963], [6.276, 7.596, 15.03], [4.331, 9.222, 15.335], [4.324, 1.255, 15.405], [1.399, 5.236, 15.436], [1.423, 2.1, 16.309], [7.202, 9.993, 16.319], [4.287, 6.037, 16.341], [5.366, 11.712, 16.579], [5.346, 3.692, 16.61], [2.481, 7.696, 16.62], [2.521, 4.451, 17.544], [5.405, 8.426, 17.569], [5.417, 0.503, 17.553], [6.339, 6.031, 17.819], [3.444, 10.02, 17.811], [3.44, 2.07, 17.829], [6.403, 2.825, 18.746], [3.487, 6.788, 18.748], [6.376, 10.762, 18.745], [4.46, 4.428, 19.102], [7.355, 8.406, 19.09], [1.55, 0.461, 19.092], [1.541, 5.178, 19.997], [4.437, 9.158, 19.998], [4.46, 1.22, 20.0], [2.586, 2.843, 20.307], [5.487, 6.823, 20.301], [2.556, 10.783, 20.302], [5.497, 3.593, 21.224], [2.566, 7.564, 21.206], [5.481, 11.538, 21.221], [3.545, 5.203, 21.544], [6.429, 9.167, 21.547], [0.65, 1.232, 21.543], [3.582, 1.986, 22.5], [6.483, 5.953, 22.473], [3.575, 9.927, 22.47], [1.62, 3.565, 22.797], [4.513, 7.554, 22.762], [7.419, 11.503, 22.757]]}}], "notes_on_the_results": {"notes": ["at electron barriers under 0.31 eV the Fermi level is inside r²SCAN's own conduction band, whose electrons may hold the barrier up", "the search could add or remove atoms at the chemical potentials given, as if from a reservoir, and the interface energy includes what that gained; had the two crystals been their only source, with pure elements left over, the same cells would give 1.45 J/m², or less if those elements reacted in turn", "the valence edge is the highest level on the k-mesh, without spin–orbit coupling, so the gap and the hole barrier may be a little over this method's converged values"]}, "run_times": ["structure search with the learned potential PET-MAD (229 atoms): 874 s on 16 vCPUs (AMD EPYC).", "r²SCAN relaxation (229 atoms): 390 s on 16 vCPUs (AMD EPYC).", "r²SCAN single point (229 atoms): 2,187 s on 16 vCPUs (Intel Xeon)."]}